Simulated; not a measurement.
{"formula": "Mg3Zn9Al2", "space_group": "Immm", "property": "electric field gradients and quadrupole couplings", "method": {"name": "r²SCAN", "program": "dft", "known_error": "In our tests on 74 crystals, 83 quadrupole couplings of various elements lay typically 10% from the measured ones, and within 25% four times in five, though small ones can be far off."}, "notes": ["The gradients are for atoms at rest. Vzz is the tensor's principal value of largest size. A coupling is the size of eQVzz/h, for the isotope's tabulated quadrupole moment Q (Stone, IAEA, INDC(NDS)-0833, 2021). A site's number counts its element's sites in the structure's order."], "caution": "Some of these results are doubtful; see the notes after them.", "values": {"sites": {"Mg1": {"Vzz_1e21_V_per_m2": 0.55, "asymmetry": 0.1, "isotope": "25Mg", "quadrupole_coupling_size_MHz": 2.64, "highest_NQR_line_MHz": 0.792}, "Mg2": {"Vzz_1e21_V_per_m2": 0.38, "asymmetry": 0.86, "isotope": "25Mg", "quadrupole_coupling_size_MHz": 1.81, "highest_NQR_line_MHz": 0.489}, "Zn1": {"Vzz_1e21_V_per_m2": -2.69, "asymmetry": 0.73, "isotope": "67Zn", "quadrupole_coupling_size_MHz": 7.93, "highest_NQR_line_MHz": 2.19}, "Zn2": {"Vzz_1e21_V_per_m2": -2.39, "asymmetry": 0.95, "isotope": "67Zn", "quadrupole_coupling_size_MHz": 7.06, "highest_NQR_line_MHz": 1.88}, "Zn3": {"Vzz_1e21_V_per_m2": 3.01, "asymmetry": 0.61, "isotope": "67Zn", "quadrupole_coupling_size_MHz": 8.87, "highest_NQR_line_MHz": 2.5}, "Al": {"Vzz_1e21_V_per_m2": 1.17, "asymmetry": 0.64, "Vzz_axis": "along b", "isotope": "27Al", "quadrupole_coupling_size_MHz": 4.16, "highest_NQR_line_MHz": 1.17}}}, "structure": {"cell": {"a": 4.18, "b": 9.138, "c": 12.098}, "sites": [["Mg", "2a", 0, 0, 0], ["Mg", "4i", 0, 0, 0.2857], ["Zn", "2d", 0.5, 0, 0.5], ["Zn", "8l", 0, 0.2797, 0.1355], ["Zn", "8l", 0, 0.3656, 0.3404], ["Al", "4h", 0, 0.1764, 0.5]], "relaxed_in": "r²SCAN", "starting_structure": "a calculated one from the Alexandria database"}, "ground_state": {"method": "r²SCAN", "program": "dft", "energy_above_hull_meV_per_atom": 73, "magnetic_order": "none"}, "notes_on_the_results": {"notes": ["At Al, a coarser mesh of k-points changes the gradient by 6%.", "By Löwdin's projections, Al's p orbital along the axis of Vzz holds 1.08 electrons, and the two across it 1.21 each on average. These counts move charge from anions to cations, so they compare only between sites with like neighbours, and to about 0.03 electron. In our tests an imbalance of under 0.2 electron followed the gradient poorly.", "At Mg1, Mg2, Zn1, Zn2 and Zn3, a coarser mesh of k-points may change the gradient by up to a quarter, or by 0.04 × 10²¹ V/m² where it is small.", "Where the asymmetry is near 1, Vzz's sign and axis say little."]}, "run_times": {"this_property": ["r²SCAN single point with electric field gradients, 2 runs (14 atoms): 10 s (400 k-points) and 14 s (864 k-points) on 16 vCPUs (AMD EPYC).", "r²SCAN single point (14 atoms, 400 k-points): 14 s on 16 vCPUs (AMD EPYC).", "Together these used 10 vCPU-minutes."]}}